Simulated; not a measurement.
{"series": "Ions by the loss of CO from RhCl(CO)ₙ, in the gas", "what_changes": "the number of CO ligands, n", "about": "These values are gathered from the members' own records, and the series may have further members that aren't given here. A pair of members is compared in the methods that have both. The methods disagree on it if two put it in opposite orders, each by more than any stated margin, and it's otherwise too close to tell if one is within that margin. Signs are counted likewise. A percentage is null where the mean size is within the margin. Agreement between methods doesn't show that they're right.", "quantities": [{"quantity": "the threshold at 0 K of dissociative ionisation, in eV", "methods_and_checks": ["A threshold is the least energy that an electron has to bring for the parts at rest, with no barrier or resonance calculated, and a negative one means that the step gives out energy. Single points in PySCF, in a triple-zeta basis with diffuse functions (quadruple zeta for CCSD(T)), on ωB97X-D3(BJ) structures, with a shared spin–orbit shift and, unless the value is vertical, zero-point energy. A member may never have been made. Each ion has the lowest form that any start reached. Other isomers weren't searched for, and may lie lower. The check that follows covers only the members that are marked as within it. On 16 measured thresholds of dissociative ionisation (of halomethanes, three hydrides and three carbonyls), ωB97M-V is off by a mean of 0.25 eV (2.1%), which passes the limit of 3% that was set beforehand, as do its trends."], "members": [{"member": "e⁻ + RhCl(CO) → RhCl⁺ + CO + 2 e⁻", "note": "The singlet of RhCl(CO) lies too close to its triplet to be sure of its spin.", "ωB97M-V": 10.72, "PBE0-D3(BJ)": 10.99, "r²SCAN-D4": 11.15, "B2GP-PLYP-D3(BJ)": 11.07, "CCSD(T)": 10.9}, {"member": "e⁻ + RhCl(CO)2 → RhCl(CO)⁺ + CO + 2 e⁻", "note": "ωB97M-V is 0.37 eV from CCSD(T) for this value, so the main value is unsure. In r²SCAN-D4, RhCl(CO)⁺ slid away from the electronic state that it started in.", "ωB97M-V": 10.73, "PBE0-D3(BJ)": 11.12, "r²SCAN-D4": 11.3, "B2GP-PLYP-D3(BJ)": 11.32, "CCSD(T)": 11.1}, {"member": "e⁻ + RhCl(CO)3 → RhCl(CO)2⁺ + CO + 2 e⁻", "ωB97M-V": 10.45, "PBE0-D3(BJ)": 10.7, "r²SCAN-D4": 10.85, "B2GP-PLYP-D3(BJ)": 10.97, "CCSD(T)": 10.75}], "agreement": {"margin": 0.05, "all methods": {"on_each_member's_sign": {"agree": 3, "disagree": 0}, "on_each_pair's_order": {"agree": 2, "disagree": 0, "too_close_to_tell": 1}}, "PBE0-D3(BJ) against ωB97M-V": {"on_each_member's_sign": {"agree": 3, "disagree": 0}, "on_each_pair's_order": {"agree": 2, "disagree": 0, "too_close_to_tell": 1}, "mean_difference": 0.303, "mean_absolute_difference_as_percent_of_the_mean_size": 2.9, "mean_absolute_difference_in_changes_between_members_as_percent_of_their_mean_size": 50.0}, "r²SCAN-D4 against ωB97M-V": {"on_each_member's_sign": {"agree": 3, "disagree": 0}, "on_each_pair's_order": {"agree": 2, "disagree": 0, "too_close_to_tell": 1}, "mean_difference": 0.467, "mean_absolute_difference_as_percent_of_the_mean_size": 4.4, "mean_absolute_difference_in_changes_between_members_as_percent_of_their_mean_size": 60.7}, "B2GP-PLYP-D3(BJ) against ωB97M-V": {"on_each_member's_sign": {"agree": 3, "disagree": 0}, "on_each_pair's_order": {"agree": 2, "disagree": 0, "too_close_to_tell": 1}, "mean_difference": 0.487, "mean_absolute_difference_as_percent_of_the_mean_size": 4.6, "mean_absolute_difference_in_changes_between_members_as_percent_of_their_mean_size": 85.7}, "CCSD(T) against ωB97M-V": {"on_each_member's_sign": {"agree": 3, "disagree": 0}, "on_each_pair's_order": {"agree": 2, "disagree": 0, "too_close_to_tell": 1}, "mean_difference": 0.283, "mean_absolute_difference_as_percent_of_the_mean_size": 2.7, "mean_absolute_difference_in_changes_between_members_as_percent_of_their_mean_size": 67.9}}}, {"quantity": "the threshold at 0 K of dissociative attachment, with the electron on what remains, in eV", "methods_and_checks": ["A threshold is the least energy that an electron has to bring for the parts at rest, with no barrier or resonance calculated, and a negative one means that the step gives out energy. Single points in PySCF, in a triple-zeta basis with diffuse functions (quadruple zeta for CCSD(T)), on ωB97X-D3(BJ) structures, with a shared spin–orbit shift and, unless the value is vertical, zero-point energy. A member may never have been made. Each ion has the lowest form that any start reached. Other isomers weren't searched for, and may lie lower. Thresholds of attachment aren't checked against measurements."], "members": [{"member": "e⁻ + RhCl(CO) → RhCl⁻ + CO", "note": "The singlet of RhCl(CO) lies too close to its triplet to be sure of its spin. In ωB97M-V, RhCl⁻ is a mixture of spins (⟨S²⟩ is 1.00, against 0.75 for a pure doublet), and no energy is corrected for that.", "ωB97M-V": 0.19, "PBE0-D3(BJ)": 0.58, "r²SCAN-D4": 0.73, "B2GP-PLYP-D3(BJ)": 0.61, "CCSD(T)": 0.37}, {"member": "e⁻ + RhCl(CO)2 → RhCl(CO)⁻ + CO", "ωB97M-V": -1.09, "PBE0-D3(BJ)": -0.74, "r²SCAN-D4": -0.57, "B2GP-PLYP-D3(BJ)": -0.97, "CCSD(T)": -0.99}, {"member": "e⁻ + RhCl(CO)3 → RhCl(CO)2⁻ + CO", "ωB97M-V": -0.89, "PBE0-D3(BJ)": -0.86, "r²SCAN-D4": -0.95, "B2GP-PLYP-D3(BJ)": -1.05, "CCSD(T)": -0.97}], "agreement": {"margin": 0.05, "all methods": {"on_each_member's_sign": {"agree": 3, "disagree": 0}, "on_each_pair's_order": {"agree": 2, "disagree": 1}}, "PBE0-D3(BJ) against ωB97M-V": {"on_each_member's_sign": {"agree": 3, "disagree": 0}, "on_each_pair's_order": {"agree": 2, "disagree": 1}, "mean_difference": 0.257, "mean_absolute_difference_as_percent_of_the_mean_size": 35.5, "mean_absolute_difference_in_changes_between_members_as_percent_of_their_mean_size": 28.1}, "r²SCAN-D4 against ωB97M-V": {"on_each_member's_sign": {"agree": 3, "disagree": 0}, "on_each_pair's_order": {"agree": 2, "disagree": 1}, "mean_difference": 0.333, "mean_absolute_difference_as_percent_of_the_mean_size": 51.6, "mean_absolute_difference_in_changes_between_members_as_percent_of_their_mean_size": 46.9}, "B2GP-PLYP-D3(BJ) against ωB97M-V": {"on_each_member's_sign": {"agree": 3, "disagree": 0}, "on_each_pair's_order": {"agree": 2, "disagree": 1}, "mean_difference": 0.127, "mean_absolute_difference_as_percent_of_the_mean_size": 32.3, "mean_absolute_difference_in_changes_between_members_as_percent_of_their_mean_size": 45.3}, "CCSD(T) against ωB97M-V": {"on_each_member's_sign": {"agree": 3, "disagree": 0}, "on_each_pair's_order": {"agree": 2, "disagree": 0, "too_close_to_tell": 1}, "mean_difference": 0.0667, "mean_absolute_difference_as_percent_of_the_mean_size": 16.6, "mean_absolute_difference_in_changes_between_members_as_percent_of_their_mean_size": 20.3}}}]}